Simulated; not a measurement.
{"formula": "Sc3Fe2Ge7", "space_group": "Cmmm", "property": "magnetic ground state among collinear orders", "method": {"name": "r²SCAN", "program": "dft", "known_error": "On metals of V to Ni other than oxides and halides in our tests, it told rightly whether a magnet has a net moment or is an antiferromagnet in 82 of 96, made strong magnets' net moments 14% too large on average, and gave moments to 13 of 22 that have no magnetic order. Its competing phases and elements may have used any of our builds. Put on one zero, their energies agreed within 0.13 meV per atom in nine of ten, but about one magnetic run in fifty ended in another state."}, "notes": ["The moments are spins alone, and a site's is that within a sphere whose radius is about 0.4 of its atom's shortest bond.", "r²SCAN puts the magnetic metals Cr, Fe and Co too low in energy beside many of their compounds, so one that has been made can seem unstable, most of all where that element is among its competing phases.", "Plain r²SCAN's moments in the antiferromagnetic metals that we tested were about right where the measured ones are large, but 1 to 2 μB too high where those are about 2 μB or less. Plain r²SCAN also gives moments, small or large, to many metals that have no magnetic order."], "caution": "Some of these results are doubtful; see the notes after them.", "values": {"magnetic_order": "antiferromagnetic", "kind_of_order_is_decided_in_this_method": true, "net_moment_μB_per_formula_unit": 0.0, "site_moments_μB": {"Fe": [1.16, -1.16]}, "list_of_orders": [{"order": "the ground state's order (spins opposed in all of the Fe–Fe pairs at 4.01 Å, none at 4.16 Å and 1/3 at 6.28 Å)", "energy_meV_per_magnetic_atom": -15.2}, {"order": "spins opposed in all of the Fe–Fe pairs at 4.01 Å, none at 4.16 Å and all at 6.28 Å", "energy_meV_per_magnetic_atom": -8.5}, {"order": "spins opposed in all of the Fe–Fe pairs at 4.01 Å, all at 4.16 Å and 1/3 at 6.28 Å", "energy_meV_per_magnetic_atom": -6.4}, {"order": "spins opposed in none of the Fe–Fe pairs at 4.01 Å, all at 4.16 Å and 2/3 at 6.28 Å", "energy_meV_per_magnetic_atom": -2.4}, {"order": "parallel spins (0.9 μB on Fe)", "energy_meV_per_magnetic_atom": 0}]}, "structure": {"cell": {"a": 4.182, "b": 24.356, "c": 4.007}, "sites": [["Sc", "2a", 0, 0, 0], ["Sc", "4j", 0, 0.316, 0.5], ["Fe", "4i", 0, 0.1285, 0], ["Ge", "2c", 0.5, 0, 0.5], ["Ge", "4i", 0, 0.2212, 0], ["Ge", "4i", 0, 0.4091, 0], ["Ge", "4j", 0, 0.0862, 0.5]], "relaxed_in": "r²SCAN", "starting_structure": "a calculated one from the Alexandria database"}, "ground_state": {"method": "r²SCAN", "program": "dft", "energy_above_hull_meV_per_atom": 143}, "notes_on_the_results": {"notes": ["By their coarse meshes of k-points, the list's energies can be several meV off.", "The crystal's relaxation began in space group P2/m with 12 atoms in the primitive cell, and ended within 0.03 Å of the higher symmetry of space group Cmmm.", "Spins are opposed in all of the Fe–Fe pairs at 4.01 Å and in none at 4.18 Å.", "This is the lowest state found from 18 collinear starts. The list's distances and energies, per Fe, are from rougher runs with fewer k-points, on the structure relaxed from parallel spins. With the two compared states relaxed and with the full k-points, this state lies 19.7 meV per Fe below parallel spins. The list leaves out further states, from −2.0 up."]}}